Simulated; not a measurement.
{"formula": "BaAg2ZrS4", "space_group": "I222", "property": "electronic permittivity and Born charges", "method": {"name": "HSE06 perturbation theory, with the ions held, on the structure from r²SCAN+rVV10", "program": "dft", "known_error": "In our tests of HSE06 on 19 crystals without moments, the electronic permittivity was typically 2% from the measured one, and at worst 35% too low."}, "notes": ["The indices and the reflectance, at normal incidence, hold well below the gap and above the vibrations, and the polarisability is by Clausius and Mossotti's relation. A single permittivity is a mean over directions, and the single index and the reflectance follow from the mean electronic permittivity. The principal indices are listed lowest first, and the birefringence is their spread.", "Tensors have x along a and y in the plane of a and b, and a Born tensor is that of the atom at its site's listed position, with a row for each direction of the field.", "The structure's stability wasn't tested in HSE06.", "The remaining notes are on the crystal's structure and ground state.", "r²SCAN+rVV10 puts Cu's and Ag's filled d levels too high, so such a compound's gap is typically 0.6 to 1.1 eV too narrow, and can close."], "caution": "Some of these results are doubtful; see the notes after them.", "values": {"electronic_permittivity": 6.03, "refractive_index": 2.46, "principal_refractive_indices": [2.413, 2.463, 2.489], "birefringence": 0.076, "reflectance_below_the_gap": 0.177, "electronic_polarisability_Å3_per_formula_unit": 29.6, "electronic_permittivity_tensor": [[6.19, 0, 0], [0, 6.07, 0], [0, 0, 5.82]], "born_charges_e": [{"site": "Ag", "mean": 0.99, "tensor": [[1.07, 0.09, 0], [0.15, 1.24, 0], [0, 0, 0.66]]}, {"site": "Ba", "mean": 2.81, "tensor": [[2.36, 0, 0], [0, 2.98, 0], [0, 0, 3.09]]}, {"site": "Zr", "mean": 3.81, "tensor": [[3.95, 0, 0], [0, 3.27, 0], [0, 0, 4.21]]}, {"site": "S", "mean": -2.15, "tensor": [[-2.11, 0.8, -0.43], [0.63, -2.18, 0.72], [-0.38, 0.72, -2.15]]}]}, "structure": {"cell": {"a": 6.613, "b": 7.245, "c": 8.259}, "sites": [["Ag", "4i", 0, 0, 0.3257], ["Ba", "2b", 0.5, 0, 0], ["Zr", "2d", 0, 0.5, 0], ["S", "8k", 0.1997, 0.3009, 0.1729]], "relaxed_in": "r²SCAN+rVV10", "starting_structure": "a calculated one from the Alexandria database"}, "ground_state": {"method": "r²SCAN+rVV10", "program": "dft", "energy_above_hull_meV_per_atom": 71, "magnetic_order": "none"}, "notes_on_the_results": {"notes": ["Where the gap without exact exchange is narrow or closed, as it is here, HSE06's electronic permittivity can be far off."]}, "run_times": {"this_property": ["HSE06 single point (8 atoms, 45 k-points): 10 s on 16 vCPUs (AMD EPYC).", "HSE06 DFPT permittivity and Born charges with their ground state (8 atoms, 45 k-points, further k-points of its own for the field's response): 44 s on 16 vCPUs (AMD EPYC).", "Together these used 14 vCPU-minutes."]}}